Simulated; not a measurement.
{"formula": "FeTe2", "space_group": "Pnnm", "property": "relaxed structure and ground state", "method": {"name": "MS2", "program": "VASP 6.6.1", "in_general": "The crystal is relaxed with density functional theory in VASP, a plane-wave PAW code, using MS2, a meta-GGA functional, with spin. DFT starts from a learned potential's guess (PET-MAD or PET-OMat) where that lies near the starting structure, and from the starting structure too where the guess goes far. A few collinear magnetic orders are tried wherever a moment survives, and the relaxation keeps the starting symmetry unless such an order lowers it. All this is at 0 K, for perfectly ordered crystals, without zero-point energy, spin–orbit coupling, a Hubbard U or long-range dispersion forces. VASP gives the energies, forces and stresses, and our own optimiser moves the atoms and the cell, with the stress corrected for the finite cutoff. In our tests, runs on one structure settled in states up to 0.17 eV per atom apart, and volumes were up to 8% too small.", "caveats": ["Spin–orbit coupling, which is left out, may narrow this gap. In our tests on 257 tellurides, pooled over methods from PBE and r²SCAN to hybrids and G₀W₀, it took 0.2 eV off the gap in the median, and up to 0.6."]}, "values": {"volume_Å3_per_atom": 20.75, "density_g_per_cm3": 8.3, "formation_energy_eV_per_atom": -0.33, "band_gap_eV": 0.69, "least_direct_gap_eV": 0.99, "magnetic_order": "none"}, "structure": {"cell": {"a": 5.194, "b": 6.201, "c": 3.864}, "sites": [["Fe", "2a", 0, 0, 0], ["Te", "4g", 0.2222, 0.364, 0]], "relaxed_in": "MS2", "starting_structure": "a calculated one from the Materials Project", "before_relaxation": {"space_group": "Pnnm", "cell": {"a": 5.244, "b": 6.243, "c": 3.874}, "sites": [["Fe", "2a", 0, 0, 0], ["Te", "4g", 0.2243, 0.3628, 0]]}}, "notes_on_the_results": {"notes": ["Relaxed FeTe₂: space group Pnnm, 6 atoms in the primitive cell, 20.75 Å³ per atom, 8.30 g/cm³", "Neighbours: Fe has 6 Te (2 at 2.54 and 4 at 2.55 Å) [FeTe₆ octahedron, angles 82 to 98°]. Te has 3 Fe (1 at 2.54 and 2 at 2.55 Å) and 1 Te at 2.86 Å. The shortest Fe–Fe distance is 3.86 Å.", "Formation energy: −0.330 eV per atom, from ferromagnetic bcc Fe (space group Im-3m) and trigonal Te (space group P3_121).", "Magnetism: no moments. No lower state came from starting with parallel or opposed spins.", "Band gap (MS2): 0.69 eV, indirect, from a point near k = (0.29, 0, 0) to a point near k = (0, 0.44, 0). The least direct gap is 0.99 eV, at a point near k = (0.24, 0, 0). Spin–orbit coupling, which is left out, may narrow this gap. In our tests on 257 tellurides, pooled over methods from PBE and r²SCAN to hybrids and G₀W₀, it took 0.2 eV off the gap in the median, and up to 0.6. Here k is in the reciprocal axes of the conventional cell."]}, "run_times": {"this_calculation": ["The learned potential PET-OMat, first guess at the structure, which DFT may not use (6 atoms): 9 s on 4 vCPUs (AMD EPYC).", "VASP, MS2 single point, 9 runs (6 atoms): from 2.7 min (72 k-points, light settings) to 38 min (168 k-points, spin-polarised, light settings) on 4 vCPUs (AMD EPYC), summing to 94 min.", "VASP, MS2 single point, 2 runs (12 atoms, spin-polarised, light settings): 90 min (90 k-points) and 2.4 h (96 k-points) on 16 vCPUs (AMD EPYC).", "The learned potential PET-OMat, finite-difference Hessian to precondition DFT's relaxation (6 atoms): 9 s on 4 vCPUs (Intel Xeon).", "VASP, MS2 relaxation (6 atoms, 72 k-points, 4 steps): 4.2 min on 16 vCPUs (AMD EPYC).", "VASP, MS2 single point, with its SCF unconverged, 2 runs (12 atoms, 105 k-points, spin-polarised, light settings): 2.3 to 2.5 h each on 16 vCPUs.", "VASP, check of an input that wasn't run, unfinished: 1 s on 16 vCPUs (Intel Xeon).", "VASP, MS2 single point with band energies (6 atoms, 160 k-points, bands at 206 k-points): 4.7 min on 16 vCPUs (Intel Xeon).", "Together these used 149 vCPU-hours."]}}